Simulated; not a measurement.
{"material": "P4/mmm TiAl(101) on P6₃/mmc Cr₂AlC(0001)", "family": "joints between two conductors", "design": {"substrate": "Cr2AlC", "film": "TiAl", "fit": 1}, "method": "One abrupt interface between two stoichiometric slabs in vacuum, at 0 K, with the film strained to the substrate. Indices are on the axes of each space group's standard setting. Each crystal was relaxed beforehand in r²SCAN+rVV10 in VASP. The learned potential PET-MAD ranked its faces and endings, and with D3 chose the arrangement, and but for magnetic metals and some other magnets set the film's thinning and inner displacements and each slab's far face, which DFT holds as they are. r²SCAN+rVV10 in our DFT code (PAW, 480 eV, dipole correction) relaxed up to 6 Å on each side of the interface, and the same atoms of each slab alone, for up to three pairs of endings. The values are those of the pair with the highest work of separation less the cost of its two cuts, which is the potential's less what the bare slabs gain in DFT.", "check_against_measurements": {"summary": "The works were compared with published values for 30 pairs. The 6 pairs of solid elements, whose values rest on estimated surface energies, were 0.27 J/m² off (root mean square), but the 24 of a metal on a carbide, nitride or boride, mostly measured as liquid drops and then raised by 28% (the median by which the solid metals' calculated surface energies exceed their liquids' measured surface tensions), were 1.3 J/m² too high on average, and their differences hardly beat predicting none (1.15 against 1.26 J/m²). The work functions of 41 faces, nearly all of elements, were 0.31 eV off, and 0.11 eV too low on average. Works between other compounds, and the distance, are unchecked. About a fifth of the library was added after this comparison: most of its magnets, ordered alloys and semimetals, every crystal of over 24 atoms, and those with Pr, Nd or a noble gas.", "properties": {"work of separation": {"bar": "missed, with an error in a change of 1.18 J/m², against a bar of 0.45 and 1.44 for predicting no change", "least_change_taken_as_resolved": "1.45 J/m²"}, "contact potential": {"bar": "missed, with an error in a change of 0.41 eV, against a bar of 0.30 and 0.82 for predicting no change", "least_change_taken_as_resolved": "0.45 eV"}}}, "warnings": ["Cr₂AlC is taken to have no magnetic order, and so has no spin here, whether or not r²SCAN would give it a moment.", "Nothing tests how far the two crystals would react in time, or whether this interface could be grown. Other faces, endings or oxygen contents can give very different values."], "substrate": {"formula": "Cr2AlC", "space_group": "P6_3/mmc", "lattice_lengths_A": [2.824, 2.824, 12.603], "face": "(0001)", "cells_in_the_ending": 1, "outer_planes_before_relaxing": "Cr, C at 1.1 Å, Cr at 2.1 Å", "on_the_relaxed_bare_face": "each element's outermost atom lies at a depth of 0.0 Å for Cr, 1.0 Å for C and 4.2 Å for Al", "bare_work_function_eV": 4.72}, "film": {"formula": "TiAl", "space_group": "P4/mmm", "lattice_lengths_A": [2.806, 2.806, 4.061], "face": "(101)", "cells_in_the_ending": 1, "outer_planes_before_relaxing": "TiAl, TiAl at 2.3 Å", "on_the_relaxed_bare_face": "each element's outermost atom lies at a depth of 0.0 Å for Al and 0.1 Å for Ti", "note": "The lattice lengths are the unstrained crystal's, and the bare levels the strained film's.", "bare_work_function_eV": 4.42}, "fit": "2 cells of TiAl(101) on 4 of Cr₂AlC(0001), with [1-1-1] along [11-20], in 27.6 Å² and 52 atoms; the film is strained by +0.6% and −0.9% in the plane and +0.1% along its normal", "values": {"work_of_separation_J_per_m2": 5.38, "shortest_distance_across_A": 2.65, "contact_potential_eV": -0.3}, "standard_errors": {}, "definitions": {"work_of_separation_J_per_m2": "The energy to part the interface into two relaxed slabs, with the film still strained.", "shortest_distance_across_A": "The shortest distance between an atom of the substrate and one of the film.", "contact_potential_eV": "The film's work function less the substrate's, on the bare faces that join."}, "search": ["the learned potential PET-MAD, with D3's dispersion, relaxed 32 placings of 2 pairs of endings, and has a work of separation of 5.41 J/m² for this one", "Cr₂AlC ends, before relaxing and in one cell of its face, in Cr, C at 1.1 Å, Cr at 2.1 Å", "TiAl ends, before relaxing and in one cell of its face, in TiAl, TiAl at 2.3 Å", "TiAl's (101) is (111) on the fcc-like axes that are often used for it"], "other_endings": ["in the same DFT with Cr₂AlC ending in Al, Cr at 2.1 Å, which ranks 1.39 J/m² behind: contact potential −0.08 eV and work of separation 3.95 J/m², with a bare work function of 4.49 eV for Cr₂AlC and Al–Al nearest across (its joined cell's furthest atom, of Al, moved 0.05 Å)"], "bonding": "shortest distance across 2.65 Å (Al–Cr, the film's atom first); contacts within 1.17 times their covalent radii and 0.7 Å of both atoms' shortest: Al–Cr 21.7 per nm² at 2.65–2.66 Å, Ti–Cr 21.7 per nm² at 2.66–2.71 Å", "structure": {"cell_A": [[5.648, 0.0, 0.0], [-2.824, 4.892, 0.0], [0.0, 0.0, 35.84]], "symbols": "Al Cr C Cr Al Cr C Cr Al Cr C Cr Al Cr C Cr Al Cr C Cr Al Cr C Cr Al Cr C Cr Al Cr C Cr Ti Al Ti Al Ti Al Ti Al Ti Al Ti Al Ti Al Ti Al Ti Al Ti Al", "substrate_atoms": 32, "positions_from_the_learned_potential_A": [[-0.0, 1.64, 6.86], [1.41, 0.82, 9.04], [-0.0, 0.0, 10.1], [0.0, 1.63, 11.18], [1.41, 0.82, 13.28], [0.01, 1.63, 15.38], [-2.82, 4.89, 16.44], [1.41, 0.81, 17.57], [-1.42, 4.08, 6.86], [-0.0, 3.26, 9.04], [-1.41, 2.45, 10.1], [-1.41, 4.08, 11.18], [0.0, 3.26, 13.28], [-1.4, 4.08, 15.38], [-1.41, 2.44, 16.45], [-0.0, 3.26, 17.57], [2.82, 1.64, 6.86], [4.24, 0.82, 9.04], [2.82, 0.0, 10.1], [2.83, 1.63, 11.18], [4.23, 0.81, 13.28], [2.82, 1.62, 15.39], [-0.01, 4.89, 16.48], [4.25, 0.82, 17.52], [1.41, 4.08, 6.86], [2.82, 3.26, 9.04], [1.41, 2.45, 10.1], [1.41, 4.08, 11.18], [2.82, 3.26, 13.28], [1.4, 4.07, 15.39], [1.41, 2.44, 16.48], [2.84, 3.26, 17.52], [2.71, 4.82, 28.84], [1.29, 2.37, 28.98], [2.75, 1.58, 26.57], [-0.07, 1.58, 26.59], [1.37, 0.78, 24.28], [4.2, 0.78, 24.28], [2.82, 4.88, 22.0], [1.4, 2.43, 21.99], [2.81, 1.61, 19.71], [-0.04, 1.6, 19.66], [4.12, 2.37, 28.84], [-0.12, 4.81, 28.98], [1.34, 4.03, 26.57], [-1.49, 4.03, 26.59], [-0.04, 3.23, 24.28], [2.78, 3.23, 24.28], [4.23, 2.43, 22.0], [-0.02, 4.87, 21.99], [1.4, 4.06, 19.71], [-1.45, 4.05, 19.66]], "relaxed_positions_A": [[-0.0, 1.64, 6.86], [1.41, 0.82, 9.04], [-0.0, 0.0, 10.1], [0.0, 1.63, 11.18], [1.42, 0.82, 13.26], [0.01, 1.63, 15.34], [-2.82, 4.89, 16.4], [1.41, 0.81, 17.51], [-1.42, 4.08, 6.86], [-0.0, 3.26, 9.04], [-1.41, 2.45, 10.1], [-1.41, 4.08, 11.18], [0.0, 3.26, 13.26], [-1.4, 4.08, 15.34], [-1.41, 2.45, 16.4], [-0.0, 3.26, 17.51], [2.82, 1.64, 6.86], [4.24, 0.82, 9.04], [2.82, 0.0, 10.1], [2.83, 1.63, 11.18], [4.23, 0.81, 13.26], [2.82, 1.63, 15.36], [-0.01, 4.89, 16.43], [4.24, 0.82, 17.46], [1.41, 4.08, 6.86], [2.82, 3.26, 9.04], [1.41, 2.45, 10.1], [1.41, 4.08, 11.18], [2.82, 3.26, 13.26], [1.41, 4.07, 15.36], [1.41, 2.44, 16.43], [2.83, 3.26, 17.46], [2.7, 4.81, 28.81], [1.28, 2.36, 28.94], [2.74, 1.57, 26.54], [-0.09, 1.57, 26.56], [1.36, 0.78, 24.25], [4.18, 0.78, 24.25], [2.81, 4.88, 21.95], [1.4, 2.43, 21.94], [2.82, 1.61, 19.61], [-0.03, 1.61, 19.59], [4.11, 2.37, 28.81], [-0.14, 4.8, 28.94], [1.33, 4.02, 26.54], [-1.5, 4.02, 26.56], [-0.05, 3.22, 24.25], [2.77, 3.22, 24.25], [4.23, 2.43, 21.95], [-0.01, 4.88, 21.94], [1.4, 4.06, 19.61], [-1.44, 4.05, 19.59]], "largest_force_eV_per_A": 0.021}, "run_times": ["structure search with the learned potential PET-MAD and D3 (52 atoms): 84 s on 16 vCPUs (AMD EPYC).", "r²SCAN+rVV10 relaxation of a slab in our DFT code, 5 runs (20 to 52 atoms): 30 to 120 s each on 16 vCPUs (Intel Xeon).", "r²SCAN+rVV10 single point of a slab in our DFT code, 5 runs (20 to 52 atoms): 30 to 177 s each on 16 vCPUs (Intel Xeon)."]}